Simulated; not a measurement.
{"formula": "CuIn3Sb2Te2", "space_group": "P-4m2", "property": "a calculation that gave no result", "of": {"calculation": "band gap's change with temperature"}, "method": {"name": "the non-adiabatic theory of Allen, Heine and Cardona, with r²SCAN's electrons and harmonic phonons from displaced atoms in a supercell", "program": "dft"}, "notes": ["The remaining notes are on the crystal's structure and ground state.", "r²SCAN+rVV10 puts Cu's and Ag's filled d levels too high, so such a compound's gap is typically 0.6 to 1.1 eV too narrow, and can close.", "With spin–orbit coupling a gap in r²SCAN+rVV10 is usually too narrow, so it needn't be nearer the real one than the gap without."], "structure": {"cell": {"a": 4.518, "c": 12.637}, "sites": [["Cu", "1a", 0, 0, 0], ["In", "1d", 0, 0, 0.5], ["In", "2f", 0.5, 0.5, 0.2373], ["Sb", "2g", 0, 0.5, 0.3683], ["Te", "2g", 0, 0.5, 0.8983]], "relaxed_in": "r²SCAN+rVV10", "starting_structure": "a calculated one, made by putting other elements into a structure from the Materials Project or the Crystallography Open Database and relaxing it with the learned potential PET-OMat"}, "ground_state": {"method": "r²SCAN+rVV10", "program": "dft", "energy_above_hull_meV_per_atom": 13, "magnetic_order": "none"}, "notes_on_the_results": {"notes": ["The long polar waves need the crystal's Born charges, which couldn't be had. In r²SCAN the least direct gap is under our limit of 0.3 eV, below which the response to a field may not be converged."]}, "run_times": {"this_calculation": ["r²SCAN single point (8 atoms, 144 k-points): 13 s on 4 vCPUs (Intel Xeon 6975P-C).", "r²SCAN DFPT permittivity and Born charges with their ground state (8 atoms, 144 k-points, 1,125-point k-mesh for the density and further k-points of its own for the field's response): 95 s on 16 vCPUs (AMD EPYC).", "The learned potential PET-OMAD, relaxation, and quasi-harmonic phonons in supercells (8-atom unit cell): 71 s on 4 vCPUs (Intel Xeon).", "r²SCAN+rVV10 single point, 7 runs (8 atoms, 144 k-points): 12 to 14 s each on 4 vCPUs (AMD EPYC), summing to 91 s.", "r²SCAN+rVV10 single point with band energies, 7 runs (8 atoms): from 10 s (100 k-points, bands at 69 k-points) to 16 s (144 k-points, bands at 103 k-points) on 16 vCPUs (AMD EPYC), summing to 87 s.", "The learned potential PET-MAD, relaxation, and quasi-harmonic phonons in supercells (8-atom unit cell): 1.8 min on 4 vCPUs (Intel Xeon).", "Together these used 67 vCPU-minutes."]}}